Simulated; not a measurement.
{"formula": "ScCo2", "space_group": "Fd-3m", "property": "relaxed structure and ground state", "method": {"name": "PBE+D3", "program": "dft", "in_general": "The crystal is relaxed with density functional theory in a plane-wave PAW code, using PBE+D3, with spin. That is PBE, a GGA functional, with the D3(BJ) correction for dispersion forces. DFT starts from a learned potential's guess (PET-MAD or PET-OMat) where that lies near the starting structure, and from the starting structure too where the guess goes far. A few collinear magnetic orders are tried wherever a moment survives, and the relaxation keeps the starting symmetry unless such an order lowers it. All this is at 0 K, for perfectly ordered crystals, without zero-point energy, spin–orbit coupling or a Hubbard U."}, "values": {"volume_Å3_per_atom": 13.14, "density_g_per_cm3": 6.86, "formation_energy_eV_per_atom": -0.388, "band_gap_eV": 0.0, "magnetic_order": "ferromagnetic", "net_spin_moment_μB_per_formula_unit": 1.61, "largest_atomic_spin_moment_μB": 1.0}, "structure": {"origin_choice": 2, "cell": {"a": 6.807}, "sites": [["Sc", "8a", 0.125, 0.125, 0.125], ["Co", "16d", 0.5, 0.5, 0.5]], "relaxed_in": "PBE+D3", "starting_structure": "a measured one from the Crystallography Open Database", "before_relaxation": {"space_group": "Fd-3m", "origin_choice": 2, "cell": {"a": 6.89}, "sites": [["Sc", "8a", 0.125, 0.125, 0.125], ["Co", "16d", 0.5, 0.5, 0.5]]}}, "measured": ["Measured at an unlisted temperature: a = 6.890 Å (Voprosy Teorii i Primeneniya Redkozem Metal., Akad. Nauk SSSR 1983, 153, 1964; COD 1524430). The relaxed volume is 3.6% smaller."], "notes_on_the_results": {"notes": ["Relaxed ScCo₂: space group Fd-3m, 6 atoms in the primitive cell, 13.14 Å³ per atom, 6.86 g/cm³", "Neighbours: Sc has 12 Co at 2.82 Å and 4 Sc at 2.95 Å. Co has 6 Co at 2.41 Å and 6 Sc at 2.82 Å [icosahedron].", "Formation energy: −0.388 eV per atom, from hcp Sc (space group P6_3/mmc) and ferromagnetic hcp Co (space group P6_3/mmc).", "Magnetism: ferromagnetic, with a net moment of 1.61 μB per formula unit (μ₀M = 0.475 T). The moments within atomic spheres, whose radii are about 0.4 of each atom's shortest bond and so grow with it, are Sc −0.20, Co 1.00 μB.", "This is the lowest state found from six collinear starts. On the structure relaxed from parallel spins, rougher runs with fewer k-points give the states these energies in meV per Co, by the share of Co–Co pairs that are opposed: parallel, 0; half at 4.17 Å (0.7 μB on only 3/4 of the Co), +10.0; no moments, +14.5. With each relaxed and with the full k-points, the best other state lies 6.5 meV per Co higher.", "Band gap (PBE+D3): none, so it is a metal. The density of states at the Fermi level, averaged over about 0.1 eV, is 0.97 per eV per atom. Its spin polarisation is 28%, in favour of the minority spin."]}, "run_times": {"this_calculation": ["PBE+D3 single point, 10 runs: from 4 s (6 atoms, 5×5×5 k-mesh, spin-polarised) to 47 s (12 atoms, 500 k-points, spin-polarised) on 4 vCPUs, summing to 2.5 min.", "PBE+D3 relaxation (6 atoms, 8×8×8 k-mesh, spin-polarised, 5 steps): 7 s on 4 vCPUs (AMD EPYC).", "PBE+D3 relaxation (12 atoms, 256 k-points, spin-polarised, 6 steps): 11 s on 16 vCPUs (AMD EPYC).", "PBE+D3 single point with band energies (6 atoms, 10×10×10 k-mesh, bands at 108 k-points, spin-polarised): 18 s on 4 vCPUs (Intel Xeon).", "s-dftd3, D3 dispersion energies at several volumes (6 atoms): 1 s on 4 vCPUs (AMD EPYC).", "Together these used 15 vCPU-minutes."]}}